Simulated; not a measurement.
{"formula": "Tl4La3InS8", "space_group": "R-3m", "property": "orbital make-up of the electronic states", "method": {"name": "r²SCAN+rVV10, with Löwdin's projections of the states", "program": "our DFT code", "known_error": "In our tests on 61 crystals, our DFT code and VASP agreed within 0.05 eV on a centre and 1 point on a share nine times in ten, but another choice of orbitals often changes a share by 10 to 60% of itself, and typically moves a centre by 0.1 eV, or by 0.3 for an early metal's d and 0.7 for a metal's p."}, "notes": ["Our DFT code projects the states on free atoms' orbitals, made orthogonal by Löwdin's method, and our own script averages over energy, so counts and shares are approximate.", "A shell's centre is the mean energy of the middle 80% of its filled states, over all its element's atoms, and its marks are the means around their 10% and 90% points. Its count includes its share of the bonds, so a formally empty shell has one too.", "Energies are from the valence-band top, and states are counted down to −12 eV, or −17 for Tl 6s, Tl 6p, La 5d, In 5s, In 5p and S 3p. A shell may have gaps between its marks, so its centre is a mean and needn't be a level. Weight in a distant band can pull a mark far out, and the centre too.", "The shares of the highest filled and the lowest empty state are means over any states that are degenerate with them. Those within 0.3 eV can differ, since a flatter band nearby can outweigh that state.", "The rest of the states lies in shells that aren't named, such as most elements' outer s, or in no orbital, as between the atoms. Most metals' empty p shells aren't projected on, so their neighbours' counts and shares take in part of that weight.", "The d shell of La is wide enough to take in part of the neighbours' states, so its weight in the filled states can be too high.", "The f shell of La is empty in the free atom, so its count is mixed in from other states, and its weight in the filled states depends much on the projection.", "These states are calculated without spin–orbit coupling, which would split In 5p and Tl 6p."], "caution": "The crystal's structure or ground state is in some doubt; see the notes after the results.", "values": {"filled_shells": {"Tl 6s": {"electrons_per_atom": 1.9, "centre_eV": -4.35, "lower_mark_eV": -5.9, "upper_mark_eV": -0.9}, "Tl 6p": {"electrons_per_atom": 0.9, "centre_eV": null, "lower_mark_eV": null, "upper_mark_eV": -1.7}, "La 5d": {"electrons_per_atom": 1.7, "centre_eV": null, "lower_mark_eV": null, "upper_mark_eV": -1.3}, "La 4f": {"electrons_per_atom": 0.2, "centre_eV": -1.64, "lower_mark_eV": -4.6, "upper_mark_eV": -0.7}, "In 5s": {"electrons_per_atom": 0.9, "centre_eV": -5.99, "lower_mark_eV": -12.1, "upper_mark_eV": -4.7}, "In 5p": {"electrons_per_atom": 1.5, "centre_eV": null, "lower_mark_eV": null, "upper_mark_eV": -2.4}, "S 3p": {"electrons_per_atom": 4.7, "centre_eV": -2.18, "lower_mark_eV": -4.3, "upper_mark_eV": -1.1}}, "shares_within_0.3_eV_of_the_valence_band_top_percent": {"S 3p": 67, "Tl 6s": 21, "La 4f": 6, "La 5d": 2, "Tl 6p": 1, "the rest": 3}, "shares_within_0.3_eV_of_the_conduction_band_bottom_percent": {"In 5s": 35, "La 5d": 26, "Tl 6p": 19, "S 3p": 11, "Tl 6s": 1, "In 5p": 1, "the rest": 6}, "shares_of_the_highest_filled_state_percent": {"S 3p": 69, "Tl 6s": 21, "La 4f": 7, "the rest": 2}, "shares_of_the_lowest_empty_state_percent": {"In 5s": 37, "La 5d": 27, "Tl 6p": 22, "S 3p": 6, "the rest": 7}}, "structure": {"cell": {"a": 8.301, "c": 22.264}, "sites": [["Tl", "3a", 0, 0, 0], ["Tl", "9e", 0.5, 0, 0], ["La", "9d", 0.5, 0, 0.5], ["In", "3b", 0, 0, 0.5], ["S", "6c", 0, 0, 0.2368], ["S", "18h", 0.1575, 0.8425, 0.5681]], "relaxed_in": "r²SCAN+rVV10", "starting_structure": "a calculated one from the Alexandria database"}, "ground_state": {"method": "r²SCAN+rVV10", "program": "our DFT code", "energy_above_hull_meV_per_atom": 56, "magnetic_order": "none"}, "notes_on_the_results": {"notes": ["Part of Tl 6p lies far down, among the s bands, which pull its lower mark down to −12.2 eV, and can pull its centre too, which comes out at −4.33 eV, so neither is given as a value.", "Part of La 5d lies far down, among the s bands, which pull its lower mark down to −12.0 eV, and can pull its centre too, which comes out at −3.72 eV, so neither is given as a value.", "Part of In 5p lies far down, among the s bands, which pull its lower mark down to −12.6 eV, and can pull its centre too, which comes out at −5.96 eV, so neither is given as a value.", "The remaining notes are on the crystal's structure and ground state.", "In r²SCAN+rVV10, a gap as narrow as this crystal's is often half the real one, or less."]}, "run_times": {"this_property": ["Our DFT code, r²SCAN+rVV10 single point with density of states (16 atoms, 5×5×5 k-mesh, 8×8×8 k-mesh for the density of states): 54 s on 16 vCPUs (Intel Xeon)."]}}